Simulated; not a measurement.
{"formula": "ScPd2Zn3", "space_group": "P6/mmm", "property": "surface energy and work function", "of": {"face": "(1 1 -2 0)", "terminations": ["ScPd2Zn, with 2 Zn at 1.27 Å beneath it as cut", "2 Zn, with ScPd2Zn at 1.27 Å beneath it as cut"]}, "method": {"name": "r²SCAN on a slab", "program": "dft", "known_error": "In our r²SCAN tests, work functions were 0.2 eV too low on average and up to 0.7 (37 faces of 16 crystals), and five elements' mean surface energies within 21% of measurement; compounds' are untested."}, "notes": ["The surface stress is rough: in our test on one face of a metal, it went from 0.8 to 1.9 N/m with the mesh and the thickness.", "The slab's two sides differ, so its energy and stress are their means, and any pair of numbers is in the order of the terminations.", "The slab is bare and stoichiometric. A learned potential (PET-OMat) chose its cut and starting positions, from which r²SCAN relaxed it, with its middle held. A reconstruction may have been missed, and no other thickness was tried."], "caution": "Some of these results are doubtful; see the notes after them.", "structure": {"cell": {"a": 5.071, "c": 4.31}, "sites": [["Sc", "1a", 0, 0, 0], ["Pd", "2c", "1/3", "2/3", 0], ["Zn", "3g", 0.5, 0, 0.5]], "relaxed_in": "r²SCAN", "starting_structure": "a calculated one from the Alexandria database", "slab": {"atoms": 30, "thickness_A": 12.7, "surface_cell": {"a": 4.31, "b": 8.78, "gamma": 90.0}}}, "values": {"mean_surface_energy_J_per_m2": 1.31, "work_function_eV": [3.81, 4.24], "mean_tensile_surface_stress_averaged_over_directions_N_per_m": 1.6, "outer_atoms_move_out_from_slab_middle_A": [{"Pd": -0.17, "Sc": -0.36, "Zn": 0.01}, {"Zn": -0.23}]}, "ground_state": {"method": "r²SCAN", "program": "dft", "energy_above_hull_meV_per_atom": 5, "magnetic_order": "none"}, "notes_on_the_results": {"notes": ["The cut breaks 21.1 Sc–Zn (3.33 Å), 10.6 Pd–Zn (2.61 Å), 10.6 Sc–Pd (2.93 Å), 10.6 Zn–Zn (2.54 Å) and 5.3 Pd–Pd (2.93 Å) bonds per nm², for the two new faces together.", "Another cut of this face, which the learned potential puts about as low or lower, wasn't calculated to the end or failed a check."]}, "run_times": {"this_property": ["The learned potential PET-OMat, first guess at the structure, which DFT may not use (6 atoms): 13 s on 4 vCPUs (AMD EPYC).", "The learned potential PET-OMat, screening and relaxations of candidate slabs, 3 runs (at most 112 atoms): from 37 s (1 face) to 5.4 min (12 faces) on 16 vCPUs, summing to 6.6 min.", "r²SCAN relaxation in a fixed cell, 5 runs (cell with vacuum): from 21 s (24 atoms, 64 k-points, 5 steps) to 2.6 min (60 atoms, 25 k-points, 8 steps) on 16 vCPUs, summing to 6.4 min.", "r²SCAN single point, 7 runs: from 23 s (24 atoms, 121 k-points, cell with vacuum) to 1.7 min (48 atoms, 81 k-points, cell with vacuum) on 16 vCPUs, summing to 5.6 min.", "r²SCAN single point, 3 runs (6 atoms): from 13 s (1,936 k-points) to 38 s (2,366 k-points) on 4 vCPUs (AMD EPYC), summing to 86 s.", "Together these used 5.1 vCPU-hours.", "These runs were for 5 cuts of its faces together."]}}